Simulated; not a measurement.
{"formula": "K2BaSrBr6", "space_group": "P2_1/c", "property": "orbital make-up of the electronic states", "method": {"name": "r²SCAN+rVV10, with Löwdin's projections of the states", "program": "our DFT code", "known_error": "In our tests on 61 crystals, our DFT code and VASP agreed within 0.05 eV on a centre and 1 point on a share nine times in ten, but another choice of orbitals often changes a share by 10 to 60% of itself, and typically moves a centre by 0.1 eV, or by 0.3 for an early metal's d and 0.7 for a metal's p."}, "notes": ["Our DFT code projects the states on free atoms' orbitals, made orthogonal by Löwdin's method, and our own script averages over energy, so counts and shares are approximate.", "A shell's centre is the mean energy of the middle 80% of its filled states, over all its element's atoms, and its marks are the means around their 10% and 90% points. Its count includes its share of the bonds, so a formally empty shell has one too.", "Energies are from the valence-band top, and states are counted down to −17 eV. A shell may have gaps between its marks, so its centre is a mean and needn't be a level. Weight in a distant band can pull a mark far out, and the centre too.", "The shares of the highest filled and the lowest empty state are means over any states that are degenerate with them. Those within 0.3 eV can differ, since a flatter band nearby can outweigh that state.", "The empty d shells of Ba and Sr are projected on for the shares, and not for the counts.", "The d shells of Ba and Sr are wide enough to take in part of the neighbours' states, so their weight in the filled states can be too high.", "These states are calculated without spin–orbit coupling, which would split Ba 5p and Br 4p.", "The remaining notes are on the crystal's structure and ground state.", "The gap of a halide in r²SCAN+rVV10 is typically 25 to 35% too narrow, by our tests."], "caution": "Some of these results are doubtful; see the notes after them.", "values": {"filled_shells": {"K 3p": {"electrons_per_atom": 6.0, "centre_eV": -11.68, "lower_mark_eV": -11.7, "upper_mark_eV": -11.6}, "Ba 5p": {"electrons_per_atom": 6.0, "centre_eV": -10.8, "lower_mark_eV": -11.6, "upper_mark_eV": -10.8}, "Br 4p": {"electrons_per_atom": 5.8, "centre_eV": -0.76, "lower_mark_eV": -1.4, "upper_mark_eV": -0.2}}, "shares_within_0.3_eV_of_the_valence_band_top_percent": {"Br 4p": 97, "Ba 5d": 1, "Sr 4d": 1, "the rest": 1}, "shares_within_0.3_eV_of_the_conduction_band_bottom_percent": {"Br 4p": 2, "Ba 5d": 1, "Sr 4d": 1, "the rest": 96}, "shares_of_the_highest_filled_state_percent": {"Br 4p": 99, "the rest": 1}, "shares_of_the_lowest_empty_state_percent": {"Ba 5d": 1, "the rest": 99}}, "structure": {"cell": {"a": 7.72, "b": 8.491, "c": 13.711, "beta": 123.82}, "sites": [["K", "4e", 0.2879, 0.0922, 0.7515], ["Ba", "2a", 0, 0, 0], ["Sr", "2d", 0.5, 0, 0.5], ["Br", "4e", 0.1092, 0.0621, 0.2583], ["Br", "4e", 0.2559, 0.6807, 0.0733], ["Br", "4e", 0.4082, 0.1937, 0.0757]], "relaxed_in": "r²SCAN+rVV10", "starting_structure": "a calculated one from the Alexandria database"}, "ground_state": {"method": "r²SCAN+rVV10", "program": "our DFT code", "energy_above_hull_meV_per_atom": 58, "magnetic_order": "none"}, "notes_on_the_results": {"notes": ["The highest energy at which K 3p holds most of the states is −11.57 eV, and the next band begins 0.70 eV above that. The highest energy at which Ba 5p holds most of the states is −10.77 eV, and the next band begins 9.00 eV above that.", "The rest of the states lies in shells that aren't named, such as most elements' outer s, or in no orbital, as between the atoms. At the conduction-band bottom it is so large that the named shells are a poor description. Most metals' empty p shells aren't projected on, so their neighbours' counts and shares take in part of that weight."]}, "run_times": {"this_property": ["Our DFT code, r²SCAN+rVV10 single point with density of states, 2 runs (20 atoms, 36 k-points, 245-point k-mesh for the density of states): 68 s to 2.0 min each on 16 vCPUs (Intel Xeon).", "Of these, the runs added for the analysis of the shells (methods run: r²SCAN+rVV10) used 31 vCPU-minutes.", "Of these, the runs added for the analysis of the band edges (methods run: r²SCAN+rVV10) used 18 vCPU-minutes.", "A calculation may also rest on runs that weren't added for it."]}}